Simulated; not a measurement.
{"formula": "Pt3In2Ga2", "space_group": "C2/m", "property": "electric field gradients and quadrupole couplings", "method": {"name": "r²SCAN", "program": "dft", "known_error": "These runs use's own PAW data, which differ from the ground state's."}, "notes": ["The gradients are for atoms at rest. Vzz is the tensor's principal value of largest size. A coupling is the size of eQVzz/h, for the isotope's tabulated quadrupole moment Q (Stone, IAEA, INDC(NDS)-0833, 2021). A site's number counts its element's sites in the structure's order.", "Spin–orbit coupling is left out, which can move the gradients at and beside Pt and In. In our tests it moved some heavy elements' by next to nothing, and Bi's in Bi₂Se₃ by over half."], "caution": "Some of these results are doubtful; see the notes after them.", "structure": {"cell": {"a": 9.956, "b": 3.988, "c": 7.889, "beta": 126.63}, "sites": [["Pt", "2a", 0, 0, 0], ["Pt", "4i", 0.3413, 0, 0.3042], ["In", "4i", 0.0935, 0, 0.3989], ["Ga", "4i", 0.3262, 0, 0.957]], "relaxed_in": "r²SCAN", "starting_structure": "a calculated one from the Alexandria database"}, "values": {"sites": {"Pt1": {"Vzz_1e21_V_per_m2": -20.8, "asymmetry": 0.67, "Vzz_axis": "towards a neighbouring Pt"}, "Pt2": {"Vzz_1e21_V_per_m2": -19.2, "asymmetry": 0.34, "Vzz_axis": "towards a neighbouring Pt"}, "In": {"Vzz_1e21_V_per_m2": -7.34, "asymmetry": 0.79, "isotope": "115In", "quadrupole_coupling_size_MHz": 137, "highest_NQR_line_MHz": 21.7}, "Ga": {"Vzz_1e21_V_per_m2": -6.67, "asymmetry": 0.61, "isotope": "69Ga", "quadrupole_coupling_size_MHz": 27.6, "highest_NQR_line_MHz": 14.6}}}, "ground_state": {"method": "r²SCAN", "program": "dft", "energy_above_hull_meV_per_atom": 67, "magnetic_order": "none"}, "notes_on_the_results": {"notes": ["By Löwdin's projections in the DFT code, Pt1's d orbitals hold 9.04 electrons, and dxy + dx²−y² − (dxz + dyz)/2 − dz² is +0.07, with z along the axis of Vzz; Pt2's d orbitals hold 9.02 electrons, and dxy + dx²−y² − (dxz + dyz)/2 − dz² is +0.08, with z along the axis of Vzz. These counts move charge from anions to cations, so they compare only between sites with like neighbours, and to about 0.03 electron. A positive imbalance makes Vzz more positive, but uneven p orbitals, which aren't counted, often outweigh it.", "The gradient at Pt1 and Pt2 is what is left of large parts that cancel.", "At In and Ga, a coarser mesh of k-points may change the gradient by up to a quarter, or by 0.04 × 10²¹ V/m² where it is small.", "We haven't compared a gradient at Pt1 and Pt2 with measurement, so the known error doesn't cover it."]}, "run_times": {"this_property": ["r²SCAN single point with electric field gradients (7 atoms, 3,300 k-points): 31 s on 16 vCPUs (Intel Xeon).", "r²SCAN single point with electric field gradients on a coarser k-mesh as a check (7 atoms, 1,536 k-points): 1.8 min on 4 vCPUs (Intel Xeon).", "r²SCAN single point (7 atoms, 768 k-points): 14 s on 16 vCPUs (AMD EPYC).", "Together these used 19 vCPU-minutes."]}}